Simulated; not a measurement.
{"formula": "Mg4RhPt3", "space_group": "P4/mmm", "property": "plasma frequency and Fermi velocity", "method": {"name": "r²SCAN", "program": "The DFT code and BoltzTraP2 26.3.1", "known_error": "In our tests on 28 metals, its plasma frequencies missed the measured ones by 13% in the median and were mostly too high, most of all in the magnets Fe and FeSn, at 1.7 and 2.6 times the measured."}, "notes": ["BoltzTraP2 interpolated the bands from 2673 irreducible k-points. The sums over the Fermi surface are at 300 K, without spin–orbit coupling. The plasma frequency is Drude's, unscreened. All electrons are taken to have one mean free path λ, which isn't calculated. Correlations that make electrons heavier are left out."], "caution": "The crystal's structure or ground state is in some doubt; see the notes after the results.", "structure": {"cell": {"a": 3.142, "c": 12.316}, "sites": [["Mg", "2g", 0, 0, 0.12], ["Mg", "2g", 0, 0, 0.3733], ["Rh", "1c", 0.5, 0.5, 0], ["Pt", "1d", 0.5, 0.5, 0.5], ["Pt", "2h", 0.5, 0.5, 0.2479]], "relaxed_in": "r²SCAN", "starting_structure": "a calculated one from the Alexandria database"}, "values": {"plasma_frequency_eV": 5.05, "rms_fermi_velocity_1e5_m_per_s": 6.92, "resistivity_times_mean_free_path_1e-16_ohm_m2": 15.5, "lowest_plasma_frequency_eV": 4.86, "highest_plasma_frequency_eV": 5.14, "resistivity_times_mean_free_path_along_best_axis_1e-16_ohm_m2": 13.4, "resistivity_times_mean_free_path_along_worst_axis_1e-16_ohm_m2": 22.3}, "ground_state": {"method": "r²SCAN", "program": "dft", "energy_above_hull_meV_per_atom": 24, "magnetic_order": "none"}, "notes_on_the_results": {"notes": ["The plasma frequency is 5.14 eV in the ab plane and 4.86 along c, with a root mean square of 5.05. On their own k-mesh, these sums have 0.31 states per eV and atom at the Fermi level.", "The resistivity times λ is 13.4 × 10⁻¹⁶ Ω m² in the ab plane and 22.3 along c, with a harmonic mean of 15.5.", "The remaining notes are on the crystal's structure and ground state.", "Another structure of this formula, one built by analogy with a form of Mg₄Pt₃Cu, in space group I4/mmm, lies 20 meV per atom below the crystal."]}, "run_times": {"this_property": ["r²SCAN single point with band energies, 2 runs (8 atoms, 392 k-points): 14 s (bands at 77 k-points) and 18 s (bands at 180 k-points) on 4 vCPUs (Intel Xeon).", "r²SCAN single point with band energies, 8 runs (8 atoms, 392 k-points): from 8 s (bands at 320 k-points) to 31 s (bands at 1,337 k-points) on 16 vCPUs, summing to 2.4 min.", "BoltzTraP2, band interpolation and Boltzmann transport, 5 runs (8 atoms, 9 bands): from 21 s (77 irreducible k-points) to 1.9 min (2,673 irreducible k-points) on 4 vCPUs (AMD EPYC), summing to 3.8 min.", "Together these used 55 vCPU-minutes."]}}